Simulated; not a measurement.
{"formula": "Cu2CdSnS4", "space_group": "I-42m", "property": "point defect", "of": {"defect": "Cu on Cd's site"}, "method": {"name": "DD-RSH-CAM supercell at one k-point, with the atoms relaxed from where r²SCAN left them after a search in PBEsol, and corrected for its size, with r²SCAN's changes of energy in a larger supercell of 128 atoms", "program": "VASP 6.6.1, with our DFT code for the band gap and the permittivities, our DFT code for the step to the valence-band top and the gap's change on relaxing, and pydefect 0.10.1 for the correction", "known_error": "This sort of defect wasn't checked systematically, but donors' levels deeper than 0.1 eV were 0.4 eV from measured ones on average, and anion vacancies' 0.2 eV; those tests had no larger supercell and no relaxation in the hybrid. Any check of this hybrid's levels against measurement, here or in the notes, used r²SCAN's step from the supercell's highest filled level to the valence-band top. None was repeated with the hybrid's own step, which is used here. That step is calculated in our DFT code, and is taken to be the same in VASP."}, "notes": ["Those differ slightly, which adds to the error of any difference between the runs, and can by itself fail a check.", "Charges from +1 to −3 were calculated, in a supercell of 48 atoms whose images lie 10.4 Å apart. There, at one mean-value k-point, away from Γ, VASP relaxed 15 defect structures with PBEsol, and then, with r²SCAN, the best at each charge that the defect held. A relaxation stops, often at its first step in the second functional, once it is predicted to gain under 4 meV more in the first or 8 meV in the second, and that gain is counted. One that runs out of steps may have up to 50 meV left. The size correction (after Kumagai and Oba) uses a static permittivity of 11.6 to 11.7 by axis, from our DFT code's perturbation theory with r²SCAN. That functional gives this crystal a direct gap of only 0.29 eV, so the permittivity is a rough one, from a coarse k-mesh that avoids the points of high symmetry.", "Where Cu has a partly filled d or f shell, its levels are less sure, since its starting structures and spins are r²SCAN's, and a hybrid too can misplace such a shell.", "Only the nearest neighbours are listed, so longer bonds may be left out.", "The remaining notes are on the crystal's structure and ground state.", "r²SCAN puts Cu's and Ag's filled d levels too high, so such a compound's gap is typically 0.6 to 1.1 eV too narrow, and can close."], "values": {"host_band_gap_eV": 1.68, "stable_charges": [0, -1], "transition_levels": [{"charges": "0/-1", "above_valence_band_eV": 1.05, "below_conduction_band_eV": 0.64}], "capture_of_a_carrier": {"charge_before": -1, "captures": "hole", "zero_phonon_line_eV": 1.05, "relaxation_energy_eV": 0.15, "mean_phonon_energy_meV": 32, "huang_rhys_factor": null, "classical_barrier_to_nonradiative_capture_eV": null, "emission_peak_if_radiative_eV": 0.89, "emission_width_at_300_K_eV": 0.22}}, "structure": {"cell": {"a": 5.582, "c": 10.882}, "sites": [["Cu", "4d", 0, 0.5, 0.25], ["Cd", "2a", 0, 0, 0], ["Sn", "2b", 0, 0, 0.5], ["S", "8i", 0.2416, 0.2416, 0.3603]], "relaxed_in": "r²SCAN", "starting_structure": "a calculated one from the Materials Project"}, "ground_state": {"method": "r²SCAN", "program": "our DFT code", "energy_above_hull_meV_per_atom": 6, "magnetic_order": "none"}, "notes_on_the_results": {"notes": ["VASP then relaxed the perfect cell and three of the defect's structures in DD-RSH-CAM, on the same lattice. The perfect cell's atoms moved by up to 0.09 Å, which gained 0.40 eV, and the defect's structures were given the same moves beforehand. The valence-band top is the perfect cell's highest level, moved by DD-RSH-CAM's own step from its k-point to the true top. The gap of 1.68 eV is DD-RSH-CAM's by our DFT code on r²SCAN's structure, plus the 0.20 eV by which relaxing widened it in the crystal's own cell. These values leave out spin–orbit coupling, which narrows the ground state's gap by 0.03 eV. The step from the perfect cell's highest filled level to the valence-band top is 0.16 eV, by two DD-RSH-CAM runs in our DFT code: the relaxed perfect supercell at its one k-point, and the crystal's own cell on a k-mesh, with its atoms given that part of the supercell's moves which keeps the crystal's symmetry. Having only one k-point shifts that level, usually downwards through the exact exchange, and counting the step from it cancels that error. DD-RSH-CAM's share of exact exchange falls from 100% at short range to 10% at long range, which is the inverse of the crystal's electronic permittivity, and is half way between at 0.4 Å. In our tests DD-RSH-CAM gives Cu₂O its measured gap, but makes those of CuCl, CuBr and CuI 0.5 to 0.8 eV too wide.", "With r²SCAN, VASP also relaxed the states that are stable or nearly so in a larger supercell, of 128 atoms whose images lie 15.6 Å apart, and corrected them likewise. That changed their energies by −0.13 eV at +1, −0.02 eV at 0 and −0.03 eV at −1. DD-RSH-CAM wasn't run in that cell, and its energies at those charges are given the same changes.", "As the Fermi level rises through the gap, the defect's charge goes from 0 to −1. (0/−1) lies 1.05 eV above the valence-band top and 0.64 eV below the conduction-band bottom. No positive state was found to be stable in the gap.", "Counting from the valence-band top, the study from r²SCAN's energies, in HSE06's gap of 1.1 eV, has (0/−1) at 0.12 eV. That puts (0/−1) 0.95 eV below HSE06's conduction-band bottom.", "At a charge of −1, it has 4 S at 2.38 Å, where Cd had 4 S at 2.53 Å. At a charge of 0, with one unpaired electron and 91% of the atoms' spin on one Cu, it has 4 S at 2.38 Å, where Cd had 4 S at 2.53 Å.", "The defect's own relaxation in DD-RSH-CAM gained 0.06 eV at +1, 0.14 eV at 0 and 0.09 eV at −1.", "At a charge of −1 the defect can capture a hole from the valence-band top, which frees 1.05 eV. The atoms then move, by 1.6 amu^½ Å in mass-weighted distance, and give 0.15 eV to phonons, so the emission peaks at 0.89 eV. Of that relaxation, 0.07 eV is the correction for the cell's size, mostly for the ions' polarisation beyond it. The motion and its forces are only those within the cell. By the forces that set off that motion, the phonons' mean energy is 32 meV. That makes the band 0.17 eV wide at half its height in the cold, and 0.22 eV at 300 K. The classical barrier to capture and the Huang–Rhys factor are too sensitive to the small forces that were left on the initial structure to be given. Any error in DD-RSH-CAM's gap passes into these energies. Stiff modes rule the phonons' mean energy, so a Huang–Rhys factor made from it would be a lower bound. This hybrid's light wasn't checked against measurement."]}, "run_times": {"this_property": ["Our DFT code, r²SCAN DFPT permittivity and Born charges with their ground state (8 atoms, 245 k-points, 10×10×10 k-mesh for the density and further k-points of its own for the field's response): 46 s on 16 vCPUs (AMD EPYC).", "Our DFT code, RPA@r²SCAN dielectric matrix at one q-point with its ground state (8 atoms, 4 k-points, 707 empty bands, 150 eV screening cutoff): 16 s on 16 vCPUs (AMD EPYC).", "Our DFT code, DD-RSH-CAM single point (8 atoms, 5×5×5 k-mesh): 85 s on 16 vCPUs (AMD EPYC).", "Our DFT code, DD-RSH-CAM's screened stand-in single point with band energies (8 atoms, 5×5×5 k-mesh, bands at 2 k-points): 78 s on 16 vCPUs (AMD EPYC).", "Our DFT code, HSE06 single point with band energies (8 atoms, 5×5×5 k-mesh, bands at 2 k-points): 56 s on 16 vCPUs (AMD EPYC).", "Our DFT code, r²SCAN single point with band energies (8 atoms, 147 k-points, bands at 4 k-points): 10 s on 4 vCPUs (AMD EPYC).", "Our DFT code, r²SCAN DFPT permittivity and Born charges with their ground state (8 atoms, 75 k-points): 9.0 min on 4 vCPUs (AMD EPYC).", "Our DFT code, r²SCAN DFPT Γ-point phonons with their ground state (8 atoms, 75 k-points): 8.0 min on 16 vCPUs (AMD EPYC).", "pydefect, finite-size charge corrections, 20 runs: 2 to 5 s each on 4 vCPUs, summing to 51 s.", "Our DFT code, DD-RSH-CAM single point of the perfect supercell for the step to the valence-band top (48 atoms, 1 k-point): 66 s on 16 vCPUs (Intel Xeon).", "Our DFT code, DD-RSH-CAM single point with band edges, on the relaxed atoms, for the step to the valence-band top (8 atoms, 125 k-points): 52 s on 16 vCPUs (Intel Xeon).", "Our DFT code, DD-RSH-CAM single point with band edges for the step to the valence-band top (8 atoms, 125 k-points): 18 s on 16 vCPUs (Intel Xeon).", "Its runs, timed or not, include those on the perfect crystal, and the semilocal search for the defect's structures."]}}